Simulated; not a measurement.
{"material": "amorphous Hf₅₅Y₄₀Ba₅ oxide", "family": "amorphous high-κ oxides", "design": {"base": "Hf", "second": "Y", "second_percent": 40, "third": "Ba", "third_percent": 5, "fourth": null, "fourth_percent": 0, "nitrogen": 0}, "nominal_atomic_percent": {"Ba": 1.82, "Hf": 20.0, "O": 63.64, "Y": 14.55}, "method": "One cell of this glass, which learned potentials quenched from the melt and DFT then relaxed. One cell's values scatter about the glass's. Springs kept the hot anions from pairing. So fast a quench leaves more disorder than a real glass has, and the composition may really crystallise or unmix. VASP then calculated the cells in r²SCAN+rVV10 at one k-point, without spin. A cell counts as relaxed if no force is over 0.15 eV/Å. A learned potential proposes how the ions follow a strain or a field, and directions in which it slides are pinned. That can leave one cell's modulus a fifth too high. The moduli are Voigt's averages, an upper bound. Neighbours are counted within 1.32 times the cation's usual distance to its three nearest anions, and their means are over the cations. The mean bond length averages each kind of bond's median. The formation energy is from the elements' crystals and molecules, whose runs had their own cutoff and k-meshes, with no correction. The electrons' responses are plain r²SCAN's. The spectrum is of independent electrons on a finer mesh, with the empty bands raised by HSE06's shift. Tauc's line is fitted where α is 30,000 to 200,000 per cm, and no gap is given where it ends well below the cells' lowest transitions. The index is at 633 nm, from ε∞ in a finite field, with that spectrum's dispersion.", "check_against_measurements": {"summary": "Against measurements on dense films and bulk glasses of oxides and oxynitrides, this method's mean error, and its root-mean-square error in a change, were: density 1% low and 5% (45 cases); Young's modulus 18% low and 21% (29 cases); index 1% high and 3% (34 cases); dielectric constant κ 3% low and 37% (76 cases); Tauc gap 13% low and 23% (31 cases, and 1 with no value). Over amorphous materials of all sorts, they were 1% high and 2% for 50 bond lengths, and 1% high and 13% for 53 coordination numbers. No formation energy or thermal conductivity was compared.", "properties": {"density": {"bar": "met", "least_change_taken_as_resolved": "12%"}, "Young's modulus": {"bar": "missed, with an error in a change of 21% (23% among films), against a bar of 11% and 64% for predicting no change", "least_change_taken_as_resolved": "26%"}, "refractive index": {"bar": "missed, with an error in a change of 4.1% among films, against a bar of 3.5% and 19% for predicting no change", "least_change_taken_as_resolved": "7%"}, "dielectric constant κ": {"bar": "missed, with an error in a change of 37% (45% among films), against a bar of 15% and 90% for predicting no change", "least_change_taken_as_resolved": "57%"}, "Tauc gap": {"bar": "missed, with an error in a change of 23%, against a bar of 9% and 39% for predicting no change", "least_change_taken_as_resolved": "26%"}, "mean bond length": {"bar": "missed, with an error in a change of 2.7% among films, against a bar of 2% and 22% for predicting no change", "least_change_taken_as_resolved": "4%"}, "mean coordination number": {"bar": "missed, with an error in a change of 13% (15% among films), against a bar of 10% and 69% for predicting no change", "least_change_taken_as_resolved": "17%"}}}, "atoms_in_the_cell": {"Ba": 2, "Hf": 20, "O": 63, "Y": 14}, "density_g_per_cm3": 7.553, "youngs_modulus_gpa": 103.538, "mean_coordination": 6.556, "mean_bond_length_angstrom": 2.251, "formation_energy_ev_per_atom": -3.757, "static_dielectric_constant": 18.254, "refractive_index": 2.026, "tauc_gap_ev": 5.442, "bulk_modulus_gpa": 98.016, "shear_modulus_gpa": 39.102, "electronic_dielectric_constant": 3.989, "hse06_gap_between_levels_at_gamma_ev": 5.386, "failures": [], "structure_from_the_learned_potential": {"cubic_cell_side_angstrom": 11.073, "positions_angstrom": {"Ba": [[1.739, 8.292, 5.974], [8.228, 8.961, 8.318]], "Hf": [[10.41, 0.477, 7.024], [2.817, 0.835, 5.411], [2.886, 7.905, 9.515], [5.902, 6.615, 10.114], [7.852, 1.518, 8.443], [1.931, 1.867, 0.99], [3.368, 4.541, 4.582], [4.025, 7.203, 2.939], [9.338, 9.017, 4.797], [4.805, 2.106, 2.523], [9.257, 6.057, 5.041], [2.592, 1.838, 8.381], [6.92, 8.146, 2.113], [2.777, 4.977, 7.855], [5.707, 10.154, 4.75], [10.717, 4.115, 2.059], [8.001, 1.229, 4.854], [5.519, 2.941, 6.263], [8.141, 3.951, 0.348], [4.956, 10.565, 7.953]], "O": [[0.42, 5.83, 1.295], [3.218, 2.307, 4.02], [0.858, 0.147, 1.364], [8.751, 4.96, 1.936], [3.448, 0.695, 1.787], [4.577, 4.759, 6.513], [10.051, 1.582, 5.275], [2.627, 9.426, 10.985], [6.51, 6.611, 8.218], [6.066, 0.891, 3.551], [4.024, 6.658, 10.814], [7.273, 5.598, 5.132], [5.63, 9.2, 6.572], [1.132, 1.405, 6.82], [1.375, 11.061, 4.386], [3.697, 3.127, 0.917], [1.881, 4.788, 5.942], [3.506, 2.46, 6.653], [10.044, 0.314, 9.05], [7.754, 10.238, 4.559], [10.655, 8.443, 0.316], [0.895, 2.602, 2.618], [3.92, 6.568, 4.826], [6.448, 2.908, 8.069], [9.271, 6.89, 8.819], [2.074, 7.941, 2.963], [5.53, 0.774, 6.204], [8.746, 1.398, 3.053], [6.575, 4.748, 10.302], [3.742, 10.314, 4.468], [1.033, 3.574, 0.263], [3.121, 5.306, 2.717], [9.841, 5.19, 6.675], [8.36, 7.724, 5.996], [5.785, 6.351, 2.19], [9.695, 2.691, 0.893], [8.35, 0.415, 6.808], [10.72, 7.408, 4.662], [10.372, 9.716, 3.198], [6.614, 3.17, 1.666], [10.353, 4.534, 4.06], [1.852, 5.968, 9.589], [1.059, 8.501, 8.951], [5.581, 1.143, 0.714], [10.482, 9.725, 6.34], [7.762, 2.15, 10.371], [4.499, 8.903, 1.906], [1.471, 1.281, 10.061], [4.203, 0.965, 9.341], [5.183, 3.685, 4.098], [3.05, 10.899, 7.287], [7.329, 2.953, 5.409], [8.584, 7.61, 3.118], [9.522, 2.664, 7.871], [1.196, 3.556, 8.237], [3.365, 6.96, 7.725], [6.985, 9.965, 1.33], [9.501, 4.606, 10.056], [6.661, 11.054, 8.974], [7.11, 7.611, 0.122], [5.815, 8.257, 4.002], [3.624, 3.655, 9.141], [4.719, 8.987, 9.3]], "Y": [[2.444, 10.024, 2.572], [10.735, 2.719, 9.773], [0.588, 10.123, 10.429], [0.003, 3.503, 6.165], [4.793, 10.248, 0.22], [7.632, 0.925, 1.298], [10.898, 7.725, 2.369], [10.819, 0.792, 3.216], [10.851, 6.672, 10.125], [6.867, 4.752, 3.209], [8.317, 5.154, 8.219], [5.301, 2.714, 10.273], [2.594, 5.058, 0.506], [5.765, 6.939, 6.116]]}}, "structure_relaxed_by_dft": {"cubic_cell_side_angstrom": 11.026, "positions_angstrom": {"Ba": [[1.708, 8.15, 5.983], [8.12, 9.015, 8.369]], "Hf": [[10.32, 0.408, 7.045], [2.834, 0.772, 5.586], [2.904, 7.844, 9.462], [5.835, 6.769, 10.076], [7.594, 1.727, 7.996], [1.968, 1.867, 1.043], [3.338, 4.597, 4.497], [4.003, 7.221, 2.884], [9.271, 8.901, 4.812], [4.954, 2.176, 2.48], [9.226, 5.929, 5.045], [2.513, 1.746, 8.486], [6.874, 8.267, 2.094], [2.774, 4.848, 7.809], [5.609, 10.051, 4.811], [10.688, 4.095, 1.97], [7.973, 1.105, 4.751], [5.288, 2.826, 5.98], [8.103, 4.035, 0.202], [4.899, 10.494, 7.999]], "O": [[0.486, 5.805, 1.267], [3.478, 2.377, 4.403], [0.916, 0.131, 1.412], [8.816, 5.063, 1.74], [3.526, 0.744, 1.91], [4.491, 4.685, 6.348], [9.985, 1.488, 5.211], [2.699, 9.396, 10.895], [6.479, 6.678, 8.182], [5.982, 0.987, 3.806], [3.971, 6.687, 10.845], [7.254, 5.404, 5.107], [5.63, 9.135, 6.618], [1.113, 1.315, 6.83], [1.453, 0.176, 4.334], [3.713, 3.113, 0.998], [1.848, 4.745, 5.878], [3.451, 2.452, 6.898], [10.155, 0.157, 9.046], [7.665, 10.113, 4.45], [10.606, 8.407, 0.326], [0.946, 2.613, 2.659], [3.86, 6.588, 4.775], [6.011, 2.95, 7.979], [9.277, 6.968, 8.733], [2.066, 7.937, 2.879], [5.162, 0.657, 6.238], [8.651, 1.348, 2.921], [6.54, 4.87, 10.21], [3.623, 10.07, 4.641], [0.992, 3.521, 0.285], [3.129, 5.333, 2.629], [9.812, 5.063, 6.672], [8.276, 7.587, 5.996], [5.751, 6.458, 2.035], [9.607, 2.668, 0.819], [8.267, 0.241, 6.725], [10.648, 7.305, 4.636], [10.366, 9.648, 3.269], [6.683, 3.254, 1.591], [10.228, 4.439, 3.985], [1.855, 5.93, 9.485], [1.077, 8.418, 8.911], [5.689, 1.22, 0.743], [10.441, 9.614, 6.302], [7.766, 2.317, 10.023], [4.59, 8.995, 1.98], [1.405, 1.269, 10.135], [4.127, 0.892, 9.482], [5.288, 3.805, 3.917], [2.935, 10.777, 7.479], [7.305, 2.575, 5.906], [8.477, 7.543, 3.106], [9.528, 2.445, 7.74], [1.152, 3.481, 8.212], [3.463, 6.856, 7.706], [7.06, 10.039, 1.239], [9.513, 4.624, 9.898], [6.589, 0.167, 8.853], [7.117, 7.697, 0.107], [5.779, 8.17, 4.027], [3.494, 3.682, 9.308], [4.848, 8.866, 9.343]], "Y": [[2.457, 10.038, 2.667], [10.604, 2.633, 9.709], [0.635, 10.051, 10.397], [0.025, 3.383, 6.13], [4.784, 10.309, 0.246], [7.812, 0.993, 0.978], [10.854, 7.669, 2.352], [10.761, 0.781, 3.195], [10.83, 6.658, 10.053], [6.92, 4.97, 3.018], [8.24, 5.305, 8.158], [5.3, 2.745, 10.15], [2.615, 4.992, 0.411], [5.733, 6.868, 6.088]]}}, "run_times": ["melt and quench on the learned potential PET-MAD-S 1.6 (with VASP's single points, to correct its pressure), 6 runs (96 to 102 atoms): 6,991 to 13,903 s each on 4 vCPUs (AMD EPYC).", "r²SCAN+rVV10 relaxation in VASP, 6 runs (96 to 102 atoms): 314 to 1,341 s each on 16 vCPUs (AMD EPYC, Intel Xeon).", "r²SCAN response to a field in VASP, 4 runs (96 to 102 atoms): 1,652 to 3,046 s each on 16 vCPUs (AMD EPYC).", "r²SCAN+rVV10 force constants in VASP, 4 runs (96 to 102 atoms): 759 to 1,175 s each on 16 vCPUs (AMD EPYC).", "r²SCAN+rVV10 elastic constants in VASP, 6 runs (96 to 102 atoms): 812 to 1,755 s each on 16 vCPUs (AMD EPYC, Intel Xeon).", "HSE06 levels in VASP, 4 runs (96 to 102 atoms): 264 to 490 s each on 16 vCPUs (AMD EPYC, Intel Xeon).", "r²SCAN optical spectrum in VASP, 4 runs (96 to 102 atoms): 691 to 968 s each on 16 vCPUs (AMD EPYC, Intel Xeon)."]}